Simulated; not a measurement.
{"series": "Core levels after a step on amorphous InGaZnO₄ with 6.9 OH per nm²: first MF₆ binds at O–H and loses F as HF; and in this step H₂O replaces the grafted group's F with OH, releasing HF", "what_changes": "the central atom M", "about": "These values are gathered from the members' own records, and the series may have further members that aren't given here. A pair of members is compared in the methods that have both. The methods disagree on it if two put it in opposite orders, each by more than any stated margin, and it's otherwise too close to tell if one is within that margin. Signs are counted likewise. A percentage is null where the mean size is within the margin. Agreement between methods doesn't show that they're right.", "quantities": [{"quantity": "O 1s binding energy from the clean face's vacuum level, in eV", "methods_and_checks": ["Plane-wave PAW DFT in VASP 6.6.1, as the difference of total energies with and without a core hole, corrected on a surface for the hole's periodic images. Each functional takes the same structure, which r²SCAN+rVV10 in our DFT code relaxed, mostly from a learned potential's proposal. Each element's binding energies are tied to one measured line, so the functionals' agreement on their size shows little, and it's their changes between members that test them. The runs have a frozen core, and on our test molecules r²SCAN's 2p shifts of Al, Si, P and S were on average 6 to 7% larger than all-electron PySCF's, by up to 0.6 eV, and some metals' were off by as large a share or more. A small shift whose initial- and final-state parts nearly cancel can be off by a larger one. A member with unlike atoms of an element gives the sort that its note names. Unless the quantity names an element, that atom can be of another element from one member to the next, as the one that binds comes first. Outside metals each face has its own zero, its vacuum level, so a change of binding energy between faces includes that of their potentials, and spectra wouldn't show it as it stands. Members can differ in their site and coverage, and their own records have the known errors."], "members": [{"member": "Mo", "note": "1s of O in F4HMoO, bonded to H and Mo, and to Ga of the surface; its sort is unchecked against measurements", "r²SCAN": 537.4, "HSE06": 537.52, "PBEsol": 537.34}, {"member": "W", "note": "1s of O in F4HOW, bonded to H and W, and to Ga of the surface; its sort is unchecked against measurements", "r²SCAN": 537.72, "HSE06": 537.82, "PBEsol": 537.64}], "agreement": {"margin": 0.1, "all methods": {"on_each_member's_sign": {"agree": 2, "disagree": 0}, "on_each_pair's_order": {"agree": 1, "disagree": 0}}, "HSE06 against r²SCAN": {"on_each_member's_sign": {"agree": 2, "disagree": 0}, "on_each_pair's_order": {"agree": 1, "disagree": 0}, "mean_difference": 0.11, "mean_absolute_difference_as_percent_of_the_mean_size": 0.0, "mean_absolute_difference_in_changes_between_members_as_percent_of_their_mean_size": 6.2}, "PBEsol against r²SCAN": {"on_each_member's_sign": {"agree": 2, "disagree": 0}, "on_each_pair's_order": {"agree": 1, "disagree": 0}, "mean_difference": -0.07, "mean_absolute_difference_as_percent_of_the_mean_size": 0.0, "mean_absolute_difference_in_changes_between_members_as_percent_of_their_mean_size": 6.3}}}, {"quantity": "F 1s binding energy from the clean face's vacuum level, in eV", "methods_and_checks": ["Plane-wave PAW DFT in VASP 6.6.1, as the difference of total energies with and without a core hole, corrected on a surface for the hole's periodic images. Each functional takes the same structure, which r²SCAN+rVV10 in our DFT code relaxed, mostly from a learned potential's proposal. Each element's binding energies are tied to one measured line, so the functionals' agreement on their size shows little, and it's their changes between members that test them. The runs have a frozen core, and on our test molecules r²SCAN's 2p shifts of Al, Si, P and S were on average 6 to 7% larger than all-electron PySCF's, by up to 0.6 eV, and some metals' were off by as large a share or more. A small shift whose initial- and final-state parts nearly cancel can be off by a larger one. A member with unlike atoms of an element gives the sort that its note names. Unless the quantity names an element, that atom can be of another element from one member to the next, as the one that binds comes first. Outside metals each face has its own zero, its vacuum level, so a change of binding energy between faces includes that of their potentials, and spectra wouldn't show it as it stands. Members can differ in their site and coverage, and their own records have the known errors."], "members": [{"member": "Mo", "note": "1s of F in F4HMoO, bonded to Mo; its sort is unchecked against measurements", "r²SCAN": 689.47, "HSE06": 689.56, "PBEsol": 689.42}, {"member": "W", "note": "1s of F in F4HOW, bonded to W; its sort is unchecked against measurements", "r²SCAN": 689.88, "HSE06": 689.95, "PBEsol": 689.83}], "agreement": {"margin": 0.1, "all methods": {"on_each_member's_sign": {"agree": 2, "disagree": 0}, "on_each_pair's_order": {"agree": 1, "disagree": 0}}, "HSE06 against r²SCAN": {"on_each_member's_sign": {"agree": 2, "disagree": 0}, "on_each_pair's_order": {"agree": 1, "disagree": 0}, "mean_difference": 0.08, "mean_absolute_difference_as_percent_of_the_mean_size": 0.0, "mean_absolute_difference_in_changes_between_members_as_percent_of_their_mean_size": 4.9}, "PBEsol against r²SCAN": {"on_each_member's_sign": {"agree": 2, "disagree": 0}, "on_each_pair's_order": {"agree": 1, "disagree": 0}, "mean_difference": -0.05, "mean_absolute_difference_as_percent_of_the_mean_size": 0.0, "mean_absolute_difference_in_changes_between_members_as_percent_of_their_mean_size": 0.0}}}, {"quantity": "shift from the substrate's own line, of a surface atom that the species has changed, in eV", "methods_and_checks": ["Plane-wave PAW DFT in VASP 6.6.1, as the difference of total energies with and without a core hole, corrected on a surface for the hole's periodic images. Each functional takes the same structure, which r²SCAN+rVV10 in our DFT code relaxed, mostly from a learned potential's proposal. Each element's binding energies are tied to one measured line, so the functionals' agreement on their size shows little, and it's their changes between members that test them. The runs have a frozen core, and on our test molecules r²SCAN's 2p shifts of Al, Si, P and S were on average 6 to 7% larger than all-electron PySCF's, by up to 0.6 eV, and some metals' were off by as large a share or more. A small shift whose initial- and final-state parts nearly cancel can be off by a larger one. A member with unlike atoms of an element gives the sort that its note names. Unless the quantity names an element, that atom can be of another element from one member to the next, as the one that binds comes first. Outside metals each face has its own zero, its vacuum level, so a change of binding energy between faces includes that of their potentials, and spectra wouldn't show it as it stands. Members can differ in their site and coverage, and their own records have the known errors."], "members": [{"member": "Mo", "note": "1s of surface O bonded to Ga, and to Mo of the species; its own record has a doubt; its sort is unchecked against measurements. Its energy was slow to settle, probably as electrons drifted into a level that the hole pulls down, so every functional's value may include some or all of that transfer. Its values, but for PBEsol's, are from a second start, which stops sooner, with less transfer of electrons, and where a transfer is real the first may be the better.", "r²SCAN": 1.94, "HSE06": 2.13, "PBEsol": 1.76}, {"member": "W", "note": "1s of surface O bonded to Ga, and to W of the species; its sort is unchecked against measurements", "r²SCAN": 1.96, "HSE06": 2.1, "PBEsol": 1.81}], "agreement": {"margin": 0.1, "all methods": {"on_each_member's_sign": {"agree": 2, "disagree": 0}, "on_each_pair's_order": {"agree": 0, "disagree": 0, "too_close_to_tell": 1}}, "HSE06 against r²SCAN": {"on_each_member's_sign": {"agree": 2, "disagree": 0}, "on_each_pair's_order": {"agree": 0, "disagree": 0, "too_close_to_tell": 1}, "mean_difference": 0.165, "mean_absolute_difference_as_percent_of_the_mean_size": 8.5, "mean_absolute_difference_in_changes_between_members_as_percent_of_their_mean_size": null}, "PBEsol against r²SCAN": {"on_each_member's_sign": {"agree": 2, "disagree": 0}, "on_each_pair's_order": {"agree": 0, "disagree": 0, "too_close_to_tell": 1}, "mean_difference": -0.165, "mean_absolute_difference_as_percent_of_the_mean_size": 8.5, "mean_absolute_difference_in_changes_between_members_as_percent_of_their_mean_size": null}}}]}